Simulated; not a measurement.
{"formula": "Li2S", "space_group": "Fm-3m", "property": "relaxed structure and ground state", "method": {"name": "PBEsol", "program": "VASP 6.6.1", "in_general": "The crystal is relaxed with density functional theory in VASP, a plane-wave PAW code, using PBEsol, a GGA functional, with spin. DFT starts from a learned potential's guess (PET-MAD or PET-OMat) where that lies near the starting structure, and from the starting structure too where the guess goes far. A few collinear magnetic orders are tried wherever a moment survives, and the relaxation keeps the starting symmetry unless such an order lowers it. All this is at 0 K, for perfectly ordered crystals, without zero-point energy, spin–orbit coupling, a Hubbard U or long-range dispersion forces. VASP gives the energies, forces and stresses, and our own optimiser moves the atoms and the cell, with the stress corrected for the finite cutoff."}, "values": {"volume_Å3_per_atom": 15.04, "density_g_per_cm3": 1.69, "formation_energy_eV_per_atom": -1.355, "band_gap_eV": 3.2, "least_direct_gap_eV": 4.22, "magnetic_order": "none"}, "structure": {"cell": {"a": 5.651}, "sites": [["Li", "8c", 0.25, 0.25, 0.25], ["S", "4a", 0, 0, 0]], "relaxed_in": "PBEsol", "starting_structure": "a measured one from the Crystallography Open Database", "before_relaxation": {"space_group": "Fm-3m", "cell": {"a": 5.723}, "sites": [["Li", "8c", 0.25, 0.25, 0.25], ["S", "4a", 0, 0, 0]]}}, "measured": ["Measured at an unlisted temperature: a = 5.723 Å (Solid State Ionics, Proc. Symp. A2 Int. Conf. Adv. Mater. 1991, 325, 1992; COD 1539542). The relaxed volume is 3.7% smaller."], "notes_on_the_results": {"notes": ["Relaxed Li₂S: space group Fm-3m, 3 atoms in the primitive cell, 15.04 Å³ per atom, 1.69 g/cm³", "Neighbours: Li has 4 S at 2.45 Å [LiS₄ tetrahedron]. S has 8 Li at 2.45 Å [SLi₈ cube]. The shortest Li–Li distance is 2.83 Å.", "Formation energy: −1.355 eV per atom, from bcc Li (space group Im-3m) and orthorhombic S₈ (space group Fddd).", "Magnetism: no moments survive from a start with parallel spins.", "Band gap (PBEsol): 3.20 eV, indirect, from Γ to X. The least direct gap is 4.22 eV, at Γ."]}, "run_times": {"this_calculation": ["VASP, PBEsol single point, 2 runs (3 atoms): 4 s (432 k-points) and 9 s (5×5×5 k-mesh, spin-polarised, light settings) on 16 vCPUs.", "The learned potential PET-OMat, finite-difference Hessian to precondition DFT's relaxation (3 atoms): 8 s on 4 vCPUs (Intel Xeon).", "VASP, PBEsol relaxation (3 atoms, 5×5×5 k-mesh, 2 steps): 5 s on 16 vCPUs (Intel Xeon).", "VASP, PBEsol single point with band energies (3 atoms, 6×6×6 k-mesh, bands at 85 k-points): 11 s on 16 vCPUs (Intel Xeon).", "Together these used 8.3 vCPU-minutes."]}}